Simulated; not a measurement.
{"formula": "Pr2Co3Ge5", "space_group": "Ibam", "property": "orbital make-up of the electronic states", "method": {"name": "r²SCAN, with Löwdin's projections of the states", "program": "our DFT code", "known_error": "In our tests on 61 crystals, our DFT code and VASP agreed within 0.05 eV on a centre and 1 point on a share nine times in ten, but another choice of orbitals often changes a share by 10 to 60% of itself, and typically moves a centre by 0.1 eV, or by 0.3 for an early metal's d and 0.7 for a metal's p."}, "notes": ["Our DFT code projects the states on free atoms' orbitals, made orthogonal by Löwdin's method, and our own script averages over energy, so counts and shares are approximate.", "A shell's centre is the mean energy of the middle 80% of its filled states, over all its element's atoms, and its marks are the means around their 10% and 90% points. Its count includes its share of the bonds, so a formally empty shell has one too.", "Energies are from the Fermi level, and states are counted down to −12 eV, or −17 for Pr 5d, Ge 4s and Ge 4p. A shell may have gaps between its marks, so its centre is a mean and needn't be a level. Weight in a distant band can pull a mark far out, and the centre too.", "Densities of states are of both spins, and are converged to about 5%, except beside narrow peaks and in dips. Those at the Fermi level are averaged over about 0.1 eV, so beside a steep edge they take in its tail.", "The rest of the states lies in shells that aren't named, such as most elements' outer s, or in no orbital, as between the atoms. Most metals' empty p shells aren't projected on, so their neighbours' counts and shares take in part of that weight.", "The d shell of Pr is wide enough to take in part of the neighbours' states, so its weight in the filled states and at the Fermi level can be too high.", "The remaining notes are on the crystal's structure and ground state.", "Pr is calculated as trivalent, with its 4f electrons held in the core, so their moment and levels are left out. Its PAW file is pslibrary's, regenerated with an added f projector that was set by agreement with VASP.", "r²SCAN puts the magnetic metals Cr, Fe and Co too low in energy beside many of their compounds, so one that has been made can seem unstable, most of all where that element is among its competing phases.", "r²SCAN can give a metal moments that are too large, or that the real one lacks, and can choose the wrong order."], "caution": "The crystal's structure or ground state is in some doubt; see the notes after the results.", "structure": {"cell": {"a": 9.754, "b": 11.865, "c": 5.92}, "sites": [["Pr", "8j", 0.2394, 0.3676, 0], ["Co", "4a", 0, 0, 0.25], ["Co", "8j", 0.1079, 0.6353, 0], ["Ge", "4b", 0.5, 0, 0.25], ["Ge", "8g", 0, 0.2377, 0.25], ["Ge", "8j", 0.1557, 0.0998, 0]], "relaxed_in": "r²SCAN", "starting_structure": "a calculated one from the Materials Project"}, "values": {"filled_shells": {"Pr 5d": {"electrons_per_atom": 2.4, "centre_eV": -2.81, "lower_mark_eV": -8.5, "upper_mark_eV": -0.5}, "Co 3d": {"electrons_per_atom": 8.0, "centre_eV": -1.58, "lower_mark_eV": -3.3, "upper_mark_eV": -0.6}, "Ge 4s": {"electrons_per_atom": 1.4, "centre_eV": -8.77, "lower_mark_eV": -11.2, "upper_mark_eV": -4.5}, "Ge 4p": {"electrons_per_atom": 2.8, "centre_eV": -3.26, "lower_mark_eV": -7.0, "upper_mark_eV": -1.0}}, "states_at_the_fermi_level_per_eV_per_atom": 0.52, "mean_states_per_eV_per_atom_in_ranges_from_the_fermi_level": {"−1.5 to 0 eV": 1.17, "−0.3 to 0 eV": 0.58, "0 to 0.3 eV": 0.37, "0 to 1.5 eV": 0.35}, "shares_at_the_fermi_level_percent": {"Co 3d": 49, "Ge 4p": 24, "Pr 5d": 20, "Ge 4s": 3, "the rest": 5}, "states_at_the_fermi_level_per_eV_per_atom_of_its_element": {"Pr 5d": 0.51, "Co 3d": 0.84, "Ge 4s": 0.027, "Ge 4p": 0.25}}, "ground_state": {"method": "r²SCAN", "program": "our DFT code", "energy_above_hull_meV_per_atom": 11, "magnetic_order_without_4f_moments": "ferromagnetic", "kind_of_order_is_decided_in_this_method": false}, "notes_on_the_results": {"notes": ["Within 1.5 eV of the Fermi level the density of states, per eV and atom and averaged over about 0.1 eV, is highest (1.91) at −1.20 eV. It stays above half of that from −2.03 to −0.58 eV, which reaches beyond those 1.5 eV. Within 1.5 eV of the Fermi level it is lowest (0.26) at +0.35 eV.", "The remaining notes are on the crystal's structure and ground state.", "The crystal's relaxation began in space group C2/c with 20 atoms in the primitive cell, and ended within 0.03 Å of the higher symmetry of space group Ibam.", "The magnetic order is undecided, since the lowest states are too close to rank with confidence."]}, "run_times": {"this_property": ["Our DFT code, r²SCAN single point with density of states (20 atoms, 7×7×7 k-mesh, 13×13×13 k-mesh for the density of states, spin-polarised): 7.1 min on 16 vCPUs (Intel Xeon)."]}}